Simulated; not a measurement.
{"formula": "EuGa2Se2S2", "space_group": "Cccm", "property": "electric field gradients and quadrupole couplings", "method": {"name": "r²SCAN+rVV10", "program": "dft", "known_error": "In our tests on 74 crystals, none a known magnet or with a U, 83 quadrupole couplings lay typically 10% from the measured ones, but small ones can be far off, and in four salts with nearly degenerate d orbitals Fe's Mössbauer splittings were mostly 1.6 to 3 times too large."}, "notes": ["The gradients are for atoms at rest. Vzz is the tensor's principal value of largest size. A coupling is the size of eQVzz/h, for the isotope's tabulated quadrupole moment Q (Stone, IAEA, INDC(NDS)-0833, 2021).", "Spin–orbit coupling is left out, which can move the gradients at and beside Eu. In our tests it moved some heavy elements' by next to nothing, and Bi's in Bi₂Se₃ by over half.", "We haven't compared a gradient at Eu with measurement, so the known error doesn't cover it.", "The gradients are those of the magnetic state, whose order, uneven filling of the orbitals or slight distortion can give a site a gradient or an asymmetry that the structure's symmetry forbids. Where it makes a site's atoms differ, the largest is given. An NQR line leaves out the hyperfine field of that order, which would split it.", "The remaining notes are on the crystal's structure and ground state.", "r²SCAN can make the volume of a compound of divalent Eu 5% too small.", "r²SCAN puts europium's filled 4f states too high, so the real gap may be much wider than r²SCAN's.", "r²SCAN+rVV10 can choose the wrong magnetic order, or give one to a crystal that really has none."], "caution": "The crystal's structure or ground state is in some doubt; see the notes after the results.", "structure": {"cell": {"a": 6.154, "b": 10.471, "c": 10.572}, "sites": [["Eu", "4a", 0, 0, 0.25], ["Ga", "8l", 0.0061, 0.2648, 0], ["Se", "8k", 0.25, 0.25, 0.3274], ["S", "8l", 0.2276, 0.0846, 0]], "relaxed_in": "r²SCAN+rVV10", "starting_structure": "a calculated one, made by putting other elements into a structure from the Materials Project or the Crystallography Open Database and relaxing it with the learned potential PET-OMat"}, "values": {"sites": {"Eu": {"Vzz_1e21_V_per_m2": 5.9, "asymmetry": 0.1, "isotope": "151Eu", "quadrupole_coupling_size_MHz": 129, "highest_NQR_line_MHz": 38.6}, "Ga": {"Vzz_1e21_V_per_m2": -3.13, "asymmetry": 0.0, "Vzz_axis": "at 21° to its shortest bond (to S)", "isotope": "69Ga", "quadrupole_coupling_size_MHz": 12.9, "highest_NQR_line_MHz": 6.46}, "Se": {"Vzz_1e21_V_per_m2": -20.7, "asymmetry": 0.53}, "S": {"Vzz_1e21_V_per_m2": -8.89, "asymmetry": 0.59, "isotope": "33S", "quadrupole_coupling_size_MHz": 14.9, "highest_NQR_line_MHz": 7.88}}}, "ground_state": {"method": "r²SCAN+rVV10", "program": "dft", "energy_above_hull_meV_per_atom": 17, "magnetic_order": "antiferromagnetic", "kind_of_order_is_decided_in_this_method": false}, "notes_on_the_results": {"notes": ["Among the atoms of Ga, Vzz lies along 2 different directions.", "By Löwdin's projections, Ga's p orbital along the axis of Vzz holds 0.56 electrons, and the two across it 0.56 each on average. These counts move charge from anions to cations, so they compare only between sites with like neighbours, and to about 0.03 electron. In our tests an imbalance of under 0.2 electron followed the gradient poorly.", "The remaining notes are on the crystal's structure and ground state.", "The magnetic order is undecided, since the lowest states are too close to rank with confidence.", "The gap depends on the order: in r²SCAN+rVV10 and on the same k-points, another state, with a net moment of 7.0 μB per formula unit, has a gap that is 0.07 eV narrower."]}, "run_times": {"this_property": ["r²SCAN+rVV10 single point with electric field gradients (28 atoms, 54 k-points, spin-polarised): 74 s on 16 vCPUs (Intel Xeon).", "r²SCAN+rVV10 single point (28 atoms, 54 k-points, spin-polarised): 72 s on 16 vCPUs (Intel Xeon).", "Together these used 39 vCPU-minutes."]}}